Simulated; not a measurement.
{"formula": "BiBrCl2", "space_group": "Cm", "property": "one free layer's structure and bands, and the energy to peel it off the crystal", "method": {"name": "r²SCAN+rVV10, with HSE06 for the gap that is marked so", "program": "dft", "known_error": "In our tests its exfoliation energies lay within the wide scatter of measurements for three crystals and 35% under the one measurement for a fourth, the gaps of 11 monolayers were on average a fifth narrower than tunnelling spectra give on a substrate (which itself narrows them), and the ionisation energies of three dichalcogenides were within 0.15 eV of the usual values on a substrate, so that with the narrow gaps their affinities came out 0.4 to 0.6 eV too large, while wide-gap BN's ionisation energy was 1.5 eV too small. Those tests were all without HSE06."}, "notes": ["Here k is in the reciprocal vectors of the layer's cell.", "The layer is polar, so its ionisation energies and affinities are for its lower face and then its upper one, by the heights in its structure.", "The layer's other figures leave out spin–orbit coupling.", "The shortest contact between the crystal's layers is Br–Cl.", "The layer was relaxed with about 14 Å of vacuum between its images, keeping its symmetry, and wasn't tested for distortions or unstable vibrations. Its cell is converged to about 0.3% by its stress, with any steps made between relaxations in fixed cells.", "The space group and the ground state are the bulk crystal's, as are the sizes of the errors in the later notes, though their warnings about the method hold for the layer too.", "The remaining notes are on the crystal's structure and ground state.", "Without spin–orbit coupling, the gap in r²SCAN+rVV10 of a compound of Pb, Bi or Po can be far wider than the real one, as it is in PbTe and Bi₂Te₃.", "With spin–orbit coupling a gap in r²SCAN+rVV10 is usually too narrow, so it needn't be nearer the real one than the gap without."], "caution": "Some of these results are doubtful; see the notes after them.", "structure": {"free_layer": {"layer_group_in_its_standard_setting": "cm11", "cell": {"a": 6.999, "b": 6.999, "gamma": 119.43}, "columns": ["element", "x", "y", "height_Å"], "atoms": [["Bi", 0.1661, 0.8329, -0.063], ["Bi", 0.8329, 0.1661, -0.063], ["Br", 0.5022, 0.8398, 1.619], ["Br", 0.8398, 0.5022, 1.619], ["Cl", 0.8598, 0.8598, -1.619], ["Cl", 0.1394, 0.4996, -1.601], ["Cl", 0.4996, 0.1394, -1.601], ["Cl", 0.1504, 0.1504, 1.446]], "relaxed_in": "r²SCAN+rVV10"}, "bulk_crystal": {"cell": {"a": 7.051, "b": 12.045, "c": 6.575, "beta": 110.81}, "sites": [["Bi", "4b", 0, 0.1662, 0], ["Br", "4b", 0.2414, 0.1674, 0.7308], ["Cl", "2a", 0.2314, 0, 0.2519], ["Cl", "2a", 0.7719, 0, 0.7472], ["Cl", "4b", 0.2542, 0.3264, 0.243]], "relaxed_in": "r²SCAN+rVV10", "starting_structure": "a guess, made by putting other elements into another crystal's structure, and relaxing or resizing it with learned potentials"}}, "values": {"exfoliation_energy_meV_per_Å2": 9.8, "exfoliation_energy_meV_per_atom": 52, "exfoliation_energy_from_a_better_stacking_meV_per_Å2": 10.0, "layer_band_gap_eV": 3.62, "layer_gap_is_direct": null, "layer_least_direct_gap_eV": 3.65, "layer_least_direct_gap_at": "Γ", "layer_band_gap_hse06_eV": 4.11, "layer_band_gap_with_spin_orbit_eV": 2.68, "layer_ionisation_energy_eV": [7.87, 7.69], "layer_electron_affinity_eV": [4.24, 4.07], "layer_step_in_vacuum_level_eV": 0.18, "layer_magnetic_order": "none", "layer_thickness_between_outermost_nuclei_Å": 3.24, "layer_strain_when_freed_percent": {"least": 0.1, "greatest": 0.4}, "layer_spacing_in_the_crystal_Å": 6.15, "shortest_contact_between_layers_Å": 3.72}, "ground_state": {"method": "r²SCAN+rVV10", "program": "dft", "energy_above_hull_meV_per_atom": 23, "magnetic_order": "none"}, "notes_on_the_results": {"notes": ["By an estimate from runs of rigid layers, the crystal would gain 0.2 meV/Å² by sliding its layers to another stacking.", "The layer's gap comes out indirect, with its valence top at a point near k = (0.33, −0.06) and its conduction bottom at Γ, but by under 0.1 eV, too little for the method to settle.", "In HSE06, by the DFT code, at the same positions and without spin–orbit coupling or a dipole correction, the layer's gap is 4.11 eV, direct or nearly so. The crystal's gap in HSE06 is 3.81 eV.", "In the DFT code's r²SCAN+rVV10, with no dipole correction, the layer's gap is 2.68 eV with spin–orbit coupling and 3.62 eV without.", "The remaining notes are on the crystal's structure and ground state.", "An estimate puts this formula's other structure higher. It rests on a stored DFT result in the DFT code's r²SCAN+D4, shifted by a fit to the scale of the DFT code's r²SCAN+rVV10. Only the shift depends on a structure that a learned potential relaxed."]}, "run_times": {"this_property": ["r²SCAN+rVV10 single point, 11 runs (8 atoms): from 13 s to 22 s (both of those: 80 k-points) on 4 vCPUs (Intel Xeon), summing to 3.1 min.", "r²SCAN+rVV10 relaxation in a fixed cell, 4 runs (8 atoms, 16 k-points, cell with vacuum): from 10 s (4 steps) to 16 s (6 steps) on 16 vCPUs, summing to 48 s.", "r²SCAN+rVV10 single point with band energies, 4 runs (8 atoms, cell with vacuum): from 8 s (16 k-points, bands at 49 k-points) to 20 s (12 k-points, bands at 34 k-points) on 16 vCPUs, summing to 55 s.", "HSE06 single point with band energies, 2 runs (8 atoms, bands at 4 k-points): 11 s (9 k-points, cell with vacuum) and 27 s (3×3×3 k-mesh) on 16 vCPUs (AMD EPYC).", "r²SCAN+rVV10+SOC single point with band energies, 2 runs (8 atoms, 12 k-points, cell with vacuum): 16 s (bands at 13 k-points) and 27 s (with a search for the band edges over many further k-points) on 16 vCPUs (Intel Xeon).", "Together these used 61 vCPU-minutes."]}}